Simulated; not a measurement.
{"formula": "Hf3Pd12Al", "space_group": "P4/mmm", "property": "orbital make-up of the electronic states", "method": {"name": "r²SCAN, with Löwdin's projections of the states", "program": "our DFT code", "known_error": "In our tests on 61 crystals, our DFT code and VASP agreed within 0.05 eV on a centre and 1 point on a share nine times in ten, but another choice of orbitals often changes a share by 10 to 60% of itself, and typically moves a centre by 0.1 eV, or by 0.3 for an early metal's d and 0.7 for a metal's p."}, "notes": ["Our DFT code projects the states on free atoms' orbitals, made orthogonal by Löwdin's method, and our own script averages over energy, so counts and shares are approximate.", "A shell's centre is the mean energy of the middle 80% of its filled states, over all its element's atoms, and its marks are the means around their 10% and 90% points. Its count includes its share of the bonds, so a formally empty shell has one too.", "Energies are from the Fermi level, and states are counted down to −12 eV, or −17 for Hf 5d and Al 3p. A shell may have gaps between its marks, so its centre is a mean and needn't be a level. Weight in a distant band can pull a mark far out, and the centre too.", "Densities of states are of both spins, and are converged to about 5%, except beside narrow peaks and in dips. Those at the Fermi level are averaged over about 0.1 eV, so beside a steep edge they take in its tail.", "These states are calculated without spin–orbit coupling, which would split Hf 5d."], "caution": "Some of these results are doubtful; see the notes after them.", "structure": {"cell": {"a": 3.963, "c": 15.756}, "sites": [["Hf", "1a", 0, 0, 0], ["Hf", "2g", 0, 0, 0.2569], ["Pd", "1c", 0.5, 0.5, 0], ["Pd", "1d", 0.5, 0.5, 0.5], ["Pd", "2h", 0.5, 0.5, 0.2522], ["Pd", "4i", 0, 0.5, 0.1261], ["Pd", "4i", 0, 0.5, 0.3791], ["Al", "1b", 0, 0, 0.5]], "relaxed_in": "r²SCAN", "starting_structure": "a calculated one from the Alexandria database"}, "values": {"filled_shells": {"Hf 5d": {"electrons_per_atom": 2.7, "centre_eV": -3.37, "lower_mark_eV": -5.4, "upper_mark_eV": -0.9}, "Pd 4d": {"electrons_per_atom": 9.3, "centre_eV": -3.25, "lower_mark_eV": -5.1, "upper_mark_eV": -1.3}, "Al 3p": {"electrons_per_atom": 1.9, "centre_eV": -4.0, "lower_mark_eV": -5.9, "upper_mark_eV": -1.3}}, "states_at_the_fermi_level_per_eV_per_atom": 0.11, "mean_states_per_eV_per_atom_in_ranges_from_the_fermi_level": {"−1.5 to 0 eV": 0.74, "−0.3 to 0 eV": 0.19, "0 to 0.3 eV": 0.096, "0 to 1.5 eV": 0.32}, "shares_at_the_fermi_level_percent": {"Hf 5d": 26, "Pd 4d": 23, "Al 3p": 8, "the rest": 43}, "states_at_the_fermi_level_per_eV_per_atom_of_its_element": {"Hf 5d": 0.15, "Pd 4d": 0.035, "Al 3p": 0.14}}, "ground_state": {"method": "r²SCAN", "program": "our DFT code", "energy_above_hull_meV_per_atom": 0, "magnetic_order": "none"}, "notes_on_the_results": {"notes": ["Within 1.5 eV of the Fermi level the density of states, per eV and atom and averaged over about 0.1 eV, is highest (1.73) at the upper end of that range. Within 1.5 eV of the Fermi level it is lowest (0.072) at +0.35 eV.", "The rest of the states lies in shells that aren't named, such as most elements' outer s, or in no orbital, as between the atoms. At the Fermi level it is so large that the named shells are a poor description. Most metals' empty p shells aren't projected on, so their neighbours' counts and shares take in part of that weight."]}, "run_times": {"this_property": ["Our DFT code, r²SCAN single point with density of states (16 atoms, 243 k-points, 1,445-point k-mesh for the density of states): 82 s on 16 vCPUs (Intel Xeon)."]}}